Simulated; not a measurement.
{"formula": "FeCr2O4", "space_group": "I4_1/amd", "property": "effective masses", "method": {"name": "r²SCAN+U without spin–orbit coupling or phonons, as the bare bands' conductivity masses, averaged over each edge's carriers at 300 K", "program": "The DFT code and BoltzTraP2 26.3.1"}, "notes": ["A carrier's mass is the harmonic mean over directions.", "The distance to the next band is the least at one k-point, among the states within 0.1 eV of the edge.", "A density-of-states mass is that of one band with both spins which would hold as many carriers.", "The moments are held in their order, which a real crystal may have lost at 300 K. Another order, even of nearly the same energy, can halve or double a heavy mass.", "These masses can depend strongly on the U, and with the same U two codes differed by a quarter in one of our tests. Real carriers in such a crystal may hop as small polarons, which are left out.", "Coordinates of k are in the reciprocal axes of the conventional cell.", "The remaining notes are on the crystal's structure and ground state.", "In our tests on oxides, the gap in r²SCAN with a U missed measured ones by 0.5 eV on average, and was about as often too wide as too narrow.", "r²SCAN+U can choose the wrong magnetic order, or give one to a crystal that really has none.", "With a U, an order of the d orbitals can distort a crystal far more than it really does."], "caution": "Some of these results are doubtful; see the notes after them.", "structure": {"origin_choice": 2, "cell": {"a": 5.895, "c": 8.522}, "sites": [["Fe", "4a", 0, 0.75, 0.125], ["Cr", "8d", 0, 0, 0.5], ["O", "16h", 0, 0.0228, 0.2658]], "relaxed_in": "r²SCAN+U (U = 2.5 eV on Fe and 1 eV on Cr)", "starting_structure": "a measured one from the Crystallography Open Database"}, "values": {"electron_mass_mₑ": 0.96, "electron_masses_by_direction_mₑ": {"in the ab plane": 0.83, "along c": 1.4}, "electron_density_of_states_mass_mₑ": 1.5, "effective_density_of_conduction_states_at_300_K_per_cm3": 4.7e+19, "conduction_bottom_at": "near k = (0.48, 0.48, 0)", "distance_to_the_next_conduction_band_of_its_spin_eV": 0.0, "distance_to_the_conduction_bottom_of_the_other_spin_eV": 0.18, "hole_mass_mₑ": 6.6, "hole_masses_by_direction_mₑ": {"in the ab plane": 4.9, "along c": 22}, "hole_density_of_states_mass_mₑ": 15, "effective_density_of_valence_states_at_300_K_per_cm3": 1.5e+21, "valence_top_at": "near k = (0.63, 0, 0)", "distance_to_the_next_valence_band_of_its_spin_eV": 0.0, "distance_to_the_valence_top_of_the_other_spin_eV": 1.33}, "ground_state": {"method": "r²SCAN+U", "program": "dft", "energy_above_hull_meV_per_atom": 0, "magnetic_order": "ferrimagnetic"}, "notes_on_the_results": {"notes": ["The remaining notes are on the crystal's structure and ground state.", "The crystal's relaxation began in space group Fd-3m with 14 atoms in the primitive cell, and didn't keep that symmetry.", "Learned potentials relaxed some other structures of this formula and put them higher, and DFT didn't calculate them, so one may still be lower.", "The lowest calculated mixture of competing phases rests on the fitted energy of Fe, with which that metal's compounds are usually off by 0.1 eV for each of its atoms, and seldom by over 0.3. Alloys and other metal-rich compounds of Fe are left out in r²SCAN+U, and one of them might lower the mixture."], "on_the_method": {"known_error": "We have no test on magnets or on bands as narrow as its holes', whose masses depend strongly on the functional and the U, and whose real carriers often hop as small polarons."}}, "run_times": {"this_property": ["r²SCAN+U single point with band energies, 6 runs (14 atoms, 245 k-points, spin-polarised): from 13 s (bands at 40 k-points) to 36 s (bands at 233 k-points) on 16 vCPUs (AMD EPYC), summing to 2.5 min.", "r²SCAN+U single point with band energies (14 atoms, 245 k-points, bands at 2 k-points, spin-polarised): 23 s on 4 vCPUs (AMD EPYC).", "BoltzTraP2, band interpolation and Boltzmann transport (14 atoms, 8 bands, 632 irreducible k-points): 25 s on 4 vCPUs (AMD EPYC).", "Together these used 43 vCPU-minutes."]}}